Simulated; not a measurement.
{"material": "amorphous Ge₀.₉Al₀.₁O₁.₉₅ on 4H-SiC", "family": "amorphous insulators on GaN and silicon carbide", "design": {"channel": "4H-SiC", "host": "Ge", "guest": "Al", "share": 0.1, "nitrogen": 0}, "what": "one cell of amorphous Ge₀.₉Al₀.₁O₁.₉₅", "formula": "Al4Ge35O76", "method": "Quenched from the melt with the learned potential PET-MAD, which also gave the vibrations, and relaxed with its cell in r²SCAN (our DFT code). The gap with vibrations is from one snapshot, so its difference from the gap at rest is noisy. A gap is at Γ. It passes over one filled level for every 20 anions, and up to as many empty ones that are spread over fewer than ten atoms. The optical permittivity is from r²SCAN in VASP.", "check_against_measurements": {"summary": "Barriers for holes were compared with 18 photoemission values from three groups, mostly of simple oxides on GaN. A change of insulator within one group's values was 0.63 eV off, against 1.03 eV for predicting no change, but among the metal oxides alone it was hardly better than predicting no change. Barriers for electrons failed the same check (1.6 eV off, no better than no change), and oxynitrides, the interface's own dipole and the other properties are unchecked.", "properties": {"barrier for holes": {"bar": "missed, with an error in a change of 0.63 eV, where 0.5 was allowed and predicting no change gives 1.03", "least_change_taken_as_resolved": "0.65 eV"}}, "failed": {"barrier for electrons": "an error in a change of 1.63 eV, against a bar of 0.50 and 1.60 for predicting no change"}}, "caveats": ["The hybrid's gaps of these glasses can miss those of real films by about 2 eV either way. Silica's is 9.9 eV against a measured 8.9 (Afanas'ev and Stesmans, 2000), and MgO's barriers on GaN are 2.3 eV for holes and 0.1 for electrons, against a measured 1.2 and 2.8 (Supardan and colleagues, 2019)."], "caution": "Some of these results are doubtful; see the notes after them.", "quench_ps": 15.0, "partly_crystallised": false, "density_g_cm3": 3.516, "optical_permittivity_zz": 2.616, "gap_ev": {"r2scan": 3.583, "hse06": 4.789, "dielectric_dependent_pbe0": 6.951, "dielectric_dependent_pbe0_with_vibrations": 6.65}, "cations": {"Al": {"anions_around": 4.0, "median_bond_angstrom": 1.745}, "Ge": {"anions_around": 4.114, "median_bond_angstrom": 1.746}}, "largest_force_left_ev_angstrom": 0.042, "structure_from_learned_potential": {"lattice_angstrom": [[12.255, 0.0, 0.0], [0.0, 12.255, 0.0], [0.0, 0.0, 12.255]], "sites_fractional": [["O", 0.9398, 0.123, 0.6965], ["Al", 0.5842, 0.151, 0.6784], ["O", 0.0215, 0.297, 0.7351], ["O", 0.8821, 0.2578, 0.9169], ["Ge", 0.9365, 0.997, 0.6222], ["O", 0.0025, 0.5056, 0.6446], ["Ge", 0.1924, 0.7148, 0.3611], ["O", 0.1028, 0.6922, 0.7471], ["Ge", 0.7705, 0.0681, 0.0589], ["O", 0.2405, 0.6748, 0.9311], ["O", 0.1496, 0.9059, 0.8911], ["Ge", 0.2575, 0.4265, 0.17], ["O", 0.2677, 0.1005, 0.9839], ["Ge", 0.9282, 0.0897, 0.3641], ["O", 0.5424, 0.9522, 0.9734], ["O", 0.4794, 0.8411, 0.7622], ["Ge", 0.0068, 0.12, 0.1713], ["Ge", 0.4269, 0.1642, 0.4528], ["O", 0.3324, 0.8836, 0.0451], ["Ge", 0.8614, 0.8236, 0.0704], ["O", 0.4633, 0.2024, 0.3183], ["O", 0.256, 0.3061, 0.6937], ["O", 0.9211, 0.9101, 0.755], ["O", 0.6599, 0.4611, 0.584], ["O", 0.539, 0.805, 0.1436], ["Ge", 0.7015, 0.9342, 0.5978], ["O", 0.1476, 0.7292, 0.4957], ["O", 0.0933, 0.2116, 0.1117], ["Ge", 0.0948, 0.8718, 0.1948], ["O", 0.3258, 0.6334, 0.7245], ["O", 0.4982, 0.7286, 0.9479], ["Ge", 0.0277, 0.8049, 0.5141], ["O", 0.8355, 0.9347, 0.5443], ["O", 0.4707, 0.8075, 0.3548], ["O", 0.5183, 0.1776, 0.0077], ["O", 0.1271, 0.7727, 0.0943], ["O", 0.9333, 0.1994, 0.2715], ["Ge", 0.9162, 0.5676, 0.0721], ["Ge", 0.1982, 0.2201, 0.0166], ["O", 0.5127, 0.0954, 0.7888], ["O", 0.4088, 0.0221, 0.4339], ["Ge", 0.6433, 0.8708, 0.2101], ["Ge", 0.0437, 0.5127, 0.2832], ["O", 0.8261, 0.3051, 0.5865], ["Al", 0.8602, 0.8644, 0.3164], ["Ge", 0.7231, 0.3653, 0.6688], ["O", 0.848, 0.4739, 0.9958], ["O", 0.8795, 0.6712, 0.7892], ["O", 0.9242, 0.5214, 0.207], ["O", 0.7092, 0.1689, 0.1376], ["O", 0.5189, 0.18, 0.5562], ["Ge", 0.6161, 0.2592, 0.0705], ["O", 0.4266, 0.4245, 0.5815], ["O", 0.1705, 0.4844, 0.819], ["Ge", 0.9927, 0.2046, 0.8456], ["Ge", 0.4307, 0.7003, 0.4397], ["O", 0.048, 0.5749, 0.0188], ["O", 0.0563, 0.9312, 0.5786], ["O", 0.1858, 0.8459, 0.301], ["O", 0.9483, 0.1168, 0.503], ["Ge", 0.4835, 0.3384, 0.282], ["Ge", 0.1695, 0.6449, 0.0497], ["O", 0.789, 0.4306, 0.7799], ["Ge", 0.5406, 0.4663, 0.5072], ["Ge", 0.2112, 0.6176, 0.8047], ["O", 0.5288, 0.6027, 0.466], ["O", 0.1287, 0.9832, 0.1086], ["O", 0.6737, 0.3383, 0.9679], ["O", 0.5542, 0.6507, 0.7377], ["O", 0.6394, 0.2716, 0.7272], ["O", 0.262, 0.5598, 0.1187], ["O", 0.7148, 0.0762, 0.9285], ["O", 0.3994, 0.7649, 0.5623], ["Ge", 0.3022, 0.355, 0.5703], ["Ge", 0.223, 0.9624, 0.997], ["O", 0.3172, 0.6487, 0.3695], ["O", 0.2772, 0.3278, 0.0657], ["O", 0.6058, 0.8977, 0.5023], ["O", 0.0475, 0.3064, 0.5233], ["O", 0.0213, 0.0775, 0.8916], ["Ge", 0.5661, 0.0788, 0.9148], ["O", 0.5597, 0.3491, 0.1626], ["Ge", 0.468, 0.8439, 0.0249], ["Al", 0.156, 0.3528, 0.779], ["O", 0.7462, 0.9201, 0.1009], ["Ge", 0.5807, 0.7588, 0.8323], ["O", 0.9103, 0.0625, 0.0804], ["Ge", 0.8176, 0.8009, 0.7853], ["O", 0.1281, 0.2679, 0.8977], ["O", 0.9152, 0.8611, 0.9476], ["O", 0.5893, 0.9804, 0.2833], ["O", 0.9443, 0.853, 0.1877], ["Ge", 0.9498, 0.2396, 0.6023], ["O", 0.969, 0.8168, 0.388], ["O", 0.0018, 0.5043, 0.4177], ["Ge", 0.5152, 0.9354, 0.3995], ["O", 0.8243, 0.0007, 0.3339], ["O", 0.2094, 0.4587, 0.5256], ["O", 0.363, 0.4131, 0.2641], ["O", 0.1089, 0.6397, 0.2726], ["Ge", 0.9826, 0.639, 0.6934], ["O", 0.1324, 0.4097, 0.2392], ["O", 0.6916, 0.0588, 0.6573], ["Al", 0.0119, 0.9382, 0.8729], ["O", 0.9381, 0.7252, 0.5897], ["O", 0.7154, 0.8207, 0.6848], ["Ge", 0.0674, 0.4477, 0.5294], ["O", 0.8338, 0.686, 0.0721], ["O", 0.0406, 0.0265, 0.2816], ["O", 0.7418, 0.7957, 0.2769], ["Ge", 0.7973, 0.375, 0.9102], ["O", 0.3101, 0.2441, 0.479], ["O", 0.7123, 0.7889, 0.8865], ["Ge", 0.4332, 0.7208, 0.6927], ["O", 0.5616, 0.394, 0.3865]]}, "structure_after_r2scan": {"lattice_angstrom": [[11.943, 0.285, -0.203], [0.285, 12.165, -0.184], [-0.203, -0.184, 12.578]], "sites_fractional": [["O", 0.9379, 0.1212, 0.6923], ["Al", 0.5786, 0.153, 0.6852], ["O", 0.0332, 0.2863, 0.7285], ["O", 0.8909, 0.2643, 0.9124], ["Ge", 0.9323, 0.9875, 0.6361], ["O", 0.9948, 0.5019, 0.6385], ["Ge", 0.1936, 0.7083, 0.3625], ["O", 0.0983, 0.6904, 0.7492], ["Ge", 0.7718, 0.0694, 0.0626], ["O", 0.2391, 0.6664, 0.936], ["O", 0.148, 0.8962, 0.8984], ["Ge", 0.2575, 0.4241, 0.1739], ["O", 0.2716, 0.092, 0.988], ["Ge", 0.9404, 0.0959, 0.3608], ["O", 0.5271, 0.9539, 0.9638], ["O", 0.4576, 0.8348, 0.7629], ["Ge", 0.0201, 0.1152, 0.1685], ["Ge", 0.4281, 0.171, 0.4504], ["O", 0.3325, 0.8752, 0.0541], ["Ge", 0.8685, 0.8285, 0.0748], ["O", 0.4746, 0.2019, 0.3226], ["O", 0.2692, 0.3193, 0.686], ["O", 0.9103, 0.9072, 0.7608], ["O", 0.6647, 0.4644, 0.5894], ["O", 0.5479, 0.8065, 0.1407], ["Ge", 0.6949, 0.9334, 0.5927], ["O", 0.1573, 0.7248, 0.4963], ["O", 0.0905, 0.2113, 0.1018], ["Ge", 0.1016, 0.8763, 0.2019], ["O", 0.3208, 0.6252, 0.7264], ["O", 0.5041, 0.7268, 0.9481], ["Ge", 0.0338, 0.8018, 0.5202], ["O", 0.8314, 0.9436, 0.5444], ["O", 0.4587, 0.8083, 0.3544], ["O", 0.5132, 0.1815, 0.0141], ["O", 0.1272, 0.7718, 0.1009], ["O", 0.948, 0.2005, 0.2681], ["Ge", 0.9101, 0.5694, 0.0721], ["Ge", 0.2012, 0.218, 0.0163], ["O", 0.5051, 0.1121, 0.7952], ["O", 0.3965, 0.0317, 0.4253], ["Ge", 0.6478, 0.8763, 0.2118], ["Ge", 0.0367, 0.5105, 0.2839], ["O", 0.8294, 0.303, 0.5888], ["Al", 0.867, 0.8723, 0.32], ["Ge", 0.7259, 0.364, 0.6712], ["O", 0.8312, 0.4829, 0.9955], ["O", 0.8728, 0.6688, 0.7787], ["O", 0.9173, 0.5219, 0.2016], ["O", 0.7133, 0.1761, 0.1391], ["O", 0.5163, 0.1767, 0.56], ["Ge", 0.6147, 0.2658, 0.0709], ["O", 0.4278, 0.4446, 0.5708], ["O", 0.1668, 0.4806, 0.8214], ["Ge", 0.9989, 0.2039, 0.8387], ["Ge", 0.435, 0.6993, 0.4368], ["O", 0.043, 0.5745, 0.0198], ["O", 0.0587, 0.922, 0.5986], ["O", 0.1954, 0.8384, 0.3046], ["O", 0.9596, 0.1167, 0.4975], ["Ge", 0.4915, 0.337, 0.2858], ["Ge", 0.1676, 0.6424, 0.0507], ["O", 0.7858, 0.4311, 0.7844], ["Ge", 0.5489, 0.4716, 0.5035], ["Ge", 0.2094, 0.6123, 0.8093], ["O", 0.5463, 0.6059, 0.4565], ["O", 0.1311, 0.984, 0.1124], ["O", 0.6702, 0.3346, 0.9669], ["O", 0.5535, 0.6468, 0.7366], ["O", 0.6423, 0.2727, 0.7249], ["O", 0.2609, 0.5561, 0.1238], ["O", 0.7111, 0.0729, 0.935], ["O", 0.3954, 0.7536, 0.5605], ["Ge", 0.3055, 0.3699, 0.5656], ["Ge", 0.2223, 0.9578, 0.001], ["O", 0.3233, 0.638, 0.3678], ["O", 0.281, 0.3228, 0.0714], ["O", 0.5994, 0.9041, 0.4933], ["O", 0.0525, 0.304, 0.523], ["O", 0.0225, 0.0755, 0.8855], ["Ge", 0.5587, 0.0822, 0.9178], ["O", 0.56, 0.3544, 0.1674], ["Ge", 0.4717, 0.8442, 0.0254], ["Al", 0.1656, 0.3477, 0.7755], ["O", 0.7461, 0.9255, 0.1069], ["Ge", 0.5698, 0.7579, 0.8306], ["O", 0.9158, 0.0593, 0.0809], ["Ge", 0.8052, 0.7987, 0.7715], ["O", 0.1398, 0.263, 0.8919], ["O", 0.9166, 0.8648, 0.9563], ["O", 0.5783, 0.9829, 0.2821], ["O", 0.9487, 0.8543, 0.1947], ["Ge", 0.9583, 0.2326, 0.5965], ["O", 0.9779, 0.8274, 0.3963], ["O", 0.9883, 0.4966, 0.411], ["Ge", 0.504, 0.9382, 0.3913], ["O", 0.8311, 0.0119, 0.3309], ["O", 0.2021, 0.4695, 0.5218], ["O", 0.3635, 0.4112, 0.2709], ["O", 0.1, 0.6371, 0.2802], ["Ge", 0.9793, 0.637, 0.688], ["O", 0.1313, 0.4071, 0.238], ["O", 0.6811, 0.0461, 0.6741], ["Al", 0.0064, 0.9352, 0.8788], ["O", 0.9396, 0.7228, 0.5835], ["O", 0.712, 0.8107, 0.6625], ["Ge", 0.0593, 0.4462, 0.5233], ["O", 0.8292, 0.6948, 0.0732], ["O", 0.0543, 0.0223, 0.2806], ["O", 0.7475, 0.8027, 0.284], ["Ge", 0.792, 0.3767, 0.9108], ["O", 0.3118, 0.2612, 0.4705], ["O", 0.7043, 0.8024, 0.8707], ["Ge", 0.4233, 0.7119, 0.6894], ["O", 0.5732, 0.389, 0.3907]]}, "notes_on_the_results": {"known_limit": "Against 12 measured cases on GaN and SiC, ten of this method's conduction edges were within about 0.8 eV, as often high as low. MgO's was about 3 eV too low, and that of an oxide of Al and Ti 1.5 eV too high. So a change in the barrier for electrons between insulators was no better than predicting none. "}, "run_times": ["r²SCAN and HSE06 on the channel's crystal in our DFT code (8 atoms): 8 s on 16 vCPUs (Intel Xeon).", "melt, quench and vibrations of the glass with PET-MAD, 6 runs (115 atoms): 907 to 3,920 s each on 4 vCPUs (AMD EPYC, Intel Xeon).", "r²SCAN relaxation of the glass in our DFT code, 6 runs (115 atoms): 128 to 476 s each on 16 vCPUs (AMD EPYC, Intel Xeon).", "levels of the glass in our DFT code, once with HSE06 and twice with dielectric-dependent PBE0, 6 runs (115 atoms): 392 to 1,211 s each on 16 vCPUs (AMD EPYC).", "melt and quench of the insulator on the channel with PET-MAD, 10 runs (289 atoms): 684 to 1,157 s each on 16 vCPUs (AMD EPYC, Intel Xeon).", "r²SCAN relaxation of the stack in our DFT code, 10 runs (385 atoms): 258 to 454 s each on 16 vCPUs (AMD EPYC, Intel Xeon)."]}